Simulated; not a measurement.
{"formula": "TlAgPuCl6", "space_group": "P-31c", "property": "magnetic ground state among collinear orders", "method": {"name": "r²SCAN+U (U = 1 eV on Pu)", "program": "dft", "known_error": "Our tests don't give its error for the magnetic order of a compound of Np or Pu, and it can choose the wrong order, or give one to a crystal that really has none."}, "notes": ["The moments are spins alone, and a site's is that within a sphere whose radius is about 0.4 of its atom's shortest bond.", "The values with spin–orbit coupling rest on a further run, with no atom moved and the spins started along c. All the others leave it out. A small change in an actinide's spin doesn't show that the coupling matters little.", "The moments on plutonium are the spins alone, without the orbital moment, which opposes the spin and is usually as large or larger. The real moments on plutonium, and their order, may be quite different, or they may vanish."], "caution": "Some of these results are doubtful; see the notes after them.", "structure": {"cell": {"a": 6.911, "c": 14.001}, "sites": [["Tl", "2b", 0, 0, 0], ["Ag", "2c", "1/3", "2/3", 0.25], ["Pu", "2d", "2/3", "1/3", 0.25], ["Cl", "12i", 0.0146, 0.3669, 0.642]], "relaxed_in": "r²SCAN+U (U = 1 eV on Pu)", "starting_structure": "a calculated one from the Alexandria database"}, "values": {"magnetic_order": "antiferromagnetic", "kind_of_order_is_decided_in_this_method": false, "net_moment_μB_per_formula_unit": 0.0, "site_moments_μB": {"Pu": [3.91, -3.91]}, "with_spin_orbit": {"sizes_of_spin_moments_μB": {"Pu": 3.71}}, "without_it_on_the_same_k_points": {"sizes_of_spin_moments_μB": {"Pu": 3.91}}, "list_of_orders": [{"order": "the ground state's order (spins opposed in none of the Pu–Pu pairs at 6.86 Å and all at 8.04 Å)", "energy_meV_per_magnetic_atom": -0.1}, {"order": "spins opposed in none of the Pu–Pu pairs at 6.86 Å and half at 8.04 Å", "energy_meV_per_magnetic_atom": -0.1}, {"order": "parallel spins", "energy_meV_per_magnetic_atom": 0}, {"order": "spins opposed in all of the Pu–Pu pairs at 6.86 Å and all at 8.04 Å", "energy_meV_per_magnetic_atom": 0.1}]}, "ground_state": {"method": "r²SCAN+U", "program": "dft", "energy_above_hull_meV_per_atom": 20}, "notes_on_the_results": {"notes": ["By their coarse meshes of k-points, the list's energies can be several meV off.", "The lowest orders that were compared lie within 1 meV per magnetic atom of each other, so in this method the crystal would order only below about 10 K, if at all, unless other pairs of spins couple more strongly.", "The magnetic order is undecided, since the lowest states are too close to rank with confidence. One of them has a net moment of 4.0 μB per formula unit, and the values are for another. Spins are parallel out to 6.91 Å, and opposed in all of the Pu–Pu pairs at 8.06 Å and in all at 10.62 Å. The spins form alternating (001) layers, 7.0 Å apart. With its spins parallel, the net moment is 4.00 μB per formula unit, which counts the spin outside the spheres too.", "This is the lowest state found from nine collinear starts. The list's distances and energies, per Pu, are from rougher runs with fewer k-points, on the structure relaxed from parallel spins. With the full k-points, and relaxed only where that promised a gain, this state lies 0.1 meV per Pu below parallel spins. Relaxing this order promised next to no gain, so its structure is the one to which the parallel start relaxed. The list leaves out further states, from +0.2 up.", "An order of the f orbitals strains the crystal by up to 1.4% and shifts atoms by up to 0.04 Å, which is averaged out in the structure that is given.", "The electrons with a U may settle in several states, and this is the lowest that a search found in this cell. The orbitals with a U have less symmetry than the starting structure, and the atoms were free to follow. An order of f orbitals can distort a crystal far more here than it really does. A run that starts from free atoms' orbitals, with high parallel spins, ends instead in another insulating state. That lies 25 meV per atom above the lowest state that a search of the orbitals finds, with both on a starting guess that a learned potential had relaxed and DFT hadn't."]}}